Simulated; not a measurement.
{"formula": "RbLiNp2Se4", "space_group": "Cmcm", "property": "refractive index and optical absorption", "method": {"name": "r²SCAN+rVV10 by independent particles, moved to HSE06's gap, without excitons, local fields, phonons or spin–orbit coupling", "program": "dft", "known_error": "In our test on PbTe, whose gap spin–orbit coupling nearly closes, this method falsely made it a solar cell of 28% efficiency."}, "notes": ["Spin–orbit coupling, which is left out, splits a partly filled f shell, and may change the gap and this spectrum markedly.", "The onsets share the error of HSE06's gap. We have no test on such magnets, and in our tests on four magnetic dioxides of actinides HSE06 missed the measured gap by 0.3 eV on average.", "Coordinates of k are in the reciprocal axes of the conventional cell.", "The remaining notes are on the crystal's structure and ground state.", "A partly filled 5f shell has several states in r²SCAN, and a calculation can end in one that is up to 0.1 eV per atom above the lowest, with another gap and another ranking of the magnetic orders.", "The ground state's moments on neptunium are the spins alone, without the orbital moments that spin–orbit coupling brings. The real moments on neptunium, and their order, may be quite different, or they may vanish.", "r²SCAN puts the filled 5f levels of neptunium too high and the empty ones too low, so the real gap may be much wider than r²SCAN's.", "With spin–orbit coupling a gap in r²SCAN+rVV10 is usually too narrow, so it needn't be nearer the real one than the gap without.", "r²SCAN+rVV10 can choose the wrong magnetic order, or give one to a crystal that really has none."], "caution": "Some of these results are doubtful; see the notes after them.", "structure": {"cell": {"a": 4.284, "b": 14.325, "c": 14.781}, "sites": [["Rb", "4c", 0, 0.1079, 0.25], ["Li", "4c", 0, 0.8338, 0.25], ["Np", "8f", 0, 0.3668, 0.0602], ["Se", "4a", 0, 0, 0], ["Se", "4c", 0, 0.4247, 0.25], ["Se", "8f", 0, 0.263, 0.6099]], "relaxed_in": "r²SCAN+rVV10", "starting_structure": "a calculated one from the Alexandria database"}, "values": {"refractive_index_at_long_wavelengths": 2.83, "electronic_permittivity": 8.02, "refractive_index_at_589_nm": 2.51, "refractive_index_at_589_nm_by_polarisation": {"along a": 2.28, "along b": 2.67, "along c": 2.58}, "birefringence_at_long_wavelengths": 1.134, "birefringence_at_589_nm": 0.388, "abbe_number": null, "onset_of_direct_absorption_at_1_per_μm_eV": 1.03, "onset_above_band_gap_eV": 0.09, "onset_of_direct_absorption_at_10_per_μm_eV": 1.03, "direct_absorption_at_589_nm_per_μm": 1.5, "efficiency_of_an_ideal_solar_cell_0.5_μm_thick_by_direct_absorption_percent": 26.8}, "ground_state": {"method": "r²SCAN+rVV10", "program": "dft", "energy_above_hull_meV_per_atom": 0, "magnetic_order": "antiferromagnetic"}, "notes_on_the_results": {"notes": ["Spin–orbit coupling takes much of r²SCAN+rVV10's gap, so this spectrum, which lacks it, may be far from the real one.", "Every transition is moved up by 0.87 eV, which makes the least direct gap 1.03 eV, as in HSE06. The band gap in HSE06 is 0.94 eV, and without phonons nothing is absorbed between the two.", "The transition across r²SCAN+rVV10's least direct gap, at the zone-boundary point k = (0, 1, 0), is allowed: its Kane energy 2|p|²/m is 1.06 eV, as a mean over polarisations (3.2 along a, 0.00 along b and 0.00 along c).", "Some polarisation reaches 1 per μm at 1.03 eV, and at 2.26 eV all of them do, a spread of 1.23 eV. By axis, it is first reached at 1.03 eV along a, 1.44 eV along b and 2.26 eV along c.", "Up to 8 eV, the mean ε₂, smoothed by 0.1 eV, has peaks of 9.1 at 1.1 eV, 2.7 at 2.6 eV and 6.3 at 5.2 eV.", "Light of 589 nm lies above the direct gap, so the index there is the real part of a complex one, which we haven't tested and which can change fast with the wavelength. The mean index rises by 0.2980 from 656 to 486 nm, for an Abbe number of 5.1, which doesn't count, since the crystal absorbs at or near those wavelengths.", "Sunlight (AM1.5G) offers 51.5 mA/cm² above the band gap of 0.94 eV, of which a film 500 nm thick on a mirror, with no reflection at its front, absorbs 45.0 by direct transitions. With only the radiative loss of a perfect absorber with that gap, a film's efficiency would be 26.8%. That is as uncertain as the absorption near the edge.", "The shift exceeds the gap that it corrects, so the strength of the absorption near the edge is uncertain. Where that absorption is strong, the index is uncertain too, even at long wavelengths. In a magnet one shift for all transitions is crude, and those within an ion's own shell, which colour many such crystals, are missing. With Np, spin–orbit coupling could lower the edge by anything from almost nothing to about 1.2 eV, and no value from this spectrum is corrected for that. If p, d or f levels of Np form a band edge, spin–orbit coupling mixes them, which can shrink the spread between polarisations. r²SCAN+rVV10 misplaces the f levels of Np, so the transitions from or to them are unreliable."]}, "run_times": {"this_property": ["HSE06 single point with band energies, 2 runs (16 atoms, 20 k-points, bands at 4 k-points, spin-polarised): 19 to 32 min each on 16 vCPUs (Intel Xeon).", "PBEsol+U single point, with its SCF unconverged (16 atoms, 12 k-points, spin-polarised): 2.7 min on 4 vCPUs (Intel Xeon).", "PBEsol+U single point, 2 runs (16 atoms, 12 k-points, spin-polarised): 41 s to 7.5 min each on 4 vCPUs (Intel Xeon).", "PBEsol+U search for the lowest filling of the orbitals (16 atoms, 12 k-points, spin-polarised, light settings): 13 min on 4 vCPUs (Intel Xeon).", "r²SCAN+rVV10 single point with independent-particle optics (16 atoms, 96 k-points, 129 empty bands, k·p interpolation between the k-points, spin-polarised): 64 min on 32 vCPUs (Intel Xeon).", "r²SCAN+rVV10 single point with independent-particle optics (16 atoms, 96 k-points, 1 k-point for the optics, 69 empty bands, spin-polarised): 5.1 min on 16 vCPUs (Intel Xeon).", "Together these used 50 vCPU-hours."]}}